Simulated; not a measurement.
{"formula": "La4PtO7", "space_group": "C2/m", "property": "electronic permittivity and Born charges", "method": {"name": "HSE06 perturbation theory, with the ions held, on the structure from r²SCAN", "program": "dft", "known_error": "In our tests of HSE06 on 19 crystals without moments, the electronic permittivity was typically 2% from the measured one, and at worst 35% too low."}, "notes": ["The indices and the reflectance, at normal incidence, hold well below the gap and above the vibrations, and the polarisability is by Clausius and Mossotti's relation. A single permittivity is a mean over directions, and the single index and the reflectance follow from the mean electronic permittivity. The principal indices are listed lowest first, and the birefringence is their spread.", "Tensors have x along a and y in the plane of a and b, and a Born tensor is that of the atom at its site's listed position, with a row for each direction of the field. An element's sites are numbered in the structure's order.", "The values leave out spin–orbit coupling."], "caution": "Some of these results are doubtful; see the notes after them.", "structure": {"cell": {"a": 13.441, "b": 4.053, "c": 9.372, "beta": 132.99}, "sites": [["La", "4i", 0.2497, 0, 0.8395], ["La", "4i", 0.4159, 0, 0.6142], ["Pt", "2a", 0, 0, 0], ["O", "2b", 0, 0.5, 0], ["O", "4i", 0.0893, 0, 0.891], ["O", "4i", 0.2022, 0, 0.5525], ["O", "4i", 0.3693, 0, 0.3067]], "relaxed_in": "r²SCAN", "starting_structure": "a calculated one, made by putting other elements into a structure from the Materials Project or the Crystallography Open Database and relaxing it with the learned potential PET-OMat"}, "values": {"electronic_permittivity": 4.64, "refractive_index": 2.15, "principal_refractive_indices": [2.054, 2.197, 2.208], "birefringence": 0.154, "reflectance_below_the_gap": 0.134, "electronic_polarisability_Å3_per_formula_unit": 24.4, "electronic_permittivity_tensor": [[4.78, 0, -0.16], [0, 4.87, 0], [-0.16, 0, 4.27]], "born_charges_e": [{"site": "La1", "mean": 4.26, "tensor": [[4.47, 0, 0.08], [0, 4.53, 0], [-0.12, 0, 3.79]]}, {"site": "La2", "mean": 4.16, "tensor": [[4.14, 0, -0.05], [0, 4.11, 0], [0.08, 0, 4.23]]}, {"site": "Pt", "mean": 1.43, "tensor": [[1.87, 0, -1.29], [0, 2.78, 0], [-1.08, 0, -0.35]]}, {"site": "O1", "mean": -2.47, "tensor": [[-1.82, 0, -0.14], [0, -4.41, 0], [-0.18, 0, -1.18]]}, {"site": "O2", "mean": -2.39, "tensor": [[-3.34, 0, 0.5], [0, -1.94, 0], [0.5, 0, -1.9]]}, {"site": "O3", "mean": -2.72, "tensor": [[-2.45, 0, 0.26], [0, -2.87, 0], [0.28, 0, -2.86]]}, {"site": "O4", "mean": -2.79, "tensor": [[-2.85, 0, -0.08], [0, -3.02, 0], [-0.11, 0, -2.49]]}]}, "ground_state": {"method": "r²SCAN", "program": "dft", "energy_above_hull_meV_per_atom": 14, "magnetic_order": "none"}, "notes_on_the_results": {"notes": ["Where the gap without exact exchange is narrow or closed, as it is here, HSE06's electronic permittivity can be far off.", "The structure's stability wasn't tested in HSE06. In r²SCAN a vibration at Γ is imaginary, at 204i cm⁻¹.", "The remaining notes are on the crystal's structure and ground state.", "The crystal lies 14 meV per atom above another structure of this formula, one built by analogy in space group P-1.", "In our tests on compounds of Rh, Ir, Pd, Pt or Au with oxygen or a halogen, so narrow a gap in r²SCAN was typically 45 to 65% narrower than HSE06's, which may itself be too wide."]}, "run_times": {"this_property": ["HSE06 single point (12 atoms, 48 k-points): 15 s on 16 vCPUs (AMD EPYC).", "HSE06 DFPT permittivity and Born charges with their ground state (12 atoms, 48 k-points, further k-points of its own for the field's response): 3.2 min on 16 vCPUs (AMD EPYC).", "Together these used 55 vCPU-minutes."]}}